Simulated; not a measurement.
{"formula": "Y8InAl2", "space_group": "Immm", "property": "orbital make-up of the electronic states", "method": {"name": "r²SCAN, with Löwdin's projections of the states", "program": "our DFT code", "known_error": "In our tests on 61 crystals, our DFT code and VASP agreed within 0.05 eV on a centre and 1 point on a share nine times in ten, but another choice of orbitals often changes a share by 10 to 60% of itself, and typically moves a centre by 0.1 eV, or by 0.3 for an early metal's d and 0.7 for a metal's p."}, "notes": ["Our DFT code projects the states on free atoms' orbitals, made orthogonal by Löwdin's method, and our own script averages over energy, so counts and shares are approximate.", "A shell's centre is the mean energy of the middle 80% of its filled states, over all its element's atoms, and its marks are the means around their 10% and 90% points. Its count includes its share of the bonds, so a formally empty shell has one too.", "Energies are from the Fermi level, and states are counted down to −17 eV. A shell may have gaps between its marks, so its centre is a mean and needn't be a level. Weight in a distant band can pull a mark far out, and the centre too.", "Densities of states are of both spins, and are converged to about 5%, except beside narrow peaks and in dips. Those at the Fermi level are averaged over about 0.1 eV, so beside a steep edge they take in its tail.", "The rest of the states lies in shells that aren't named, such as most elements' outer s, or in no orbital, as between the atoms. Most metals' empty p shells aren't projected on, so their neighbours' counts and shares take in part of that weight.", "The d shell of Y is wide enough to take in part of the neighbours' states, so its weight in the filled states and at the Fermi level can be too high.", "These states are calculated without spin–orbit coupling, which would split In 5p.", "The remaining notes are on the crystal's structure and ground state.", "r²SCAN can give a metal moments that are too large, or that the real one lacks, and can choose the wrong order."], "structure": {"cell": {"a": 5.006, "b": 8.286, "c": 15.144}, "sites": [["Y", "4g", 0, 0.3043, 0], ["Y", "4i", 0, 0, 0.1501], ["Y", "8l", 0, 0.2155, 0.3427], ["In", "2b", 0, 0.5, 0.5], ["Al", "4j", 0.5, 0, 0.3067]], "relaxed_in": "r²SCAN", "starting_structure": "a calculated one from the Alexandria database"}, "values": {"filled_shells": {"Y 4d": {"electrons_per_atom": 2.0, "centre_eV": -1.16, "lower_mark_eV": -3.6, "upper_mark_eV": -0.2}, "In 5s": {"electrons_per_atom": 1.1, "centre_eV": -5.66, "lower_mark_eV": -6.3, "upper_mark_eV": -4.2}, "In 5p": {"electrons_per_atom": 2.6, "centre_eV": -1.66, "lower_mark_eV": -3.0, "upper_mark_eV": -0.6}, "Al 3p": {"electrons_per_atom": 2.5, "centre_eV": -1.66, "lower_mark_eV": -2.9, "upper_mark_eV": -0.6}}, "states_at_the_fermi_level_per_eV_per_atom": 0.73, "mean_states_per_eV_per_atom_in_ranges_from_the_fermi_level": {"−1.5 to 0 eV": 1.01, "−0.3 to 0 eV": 1.01, "0 to 0.3 eV": 0.57, "0 to 1.5 eV": 0.97}, "shares_at_the_fermi_level_percent": {"Y 4d": 80, "Al 3p": 7, "In 5p": 4, "the rest": 9}, "states_at_the_fermi_level_per_eV_per_atom_of_its_element": {"Y 4d": 0.81, "In 5s": 0.014, "In 5p": 0.31, "Al 3p": 0.27}}, "ground_state": {"method": "r²SCAN", "program": "our DFT code", "energy_above_hull_meV_per_atom": 93, "magnetic_order": "antiferromagnetic"}, "notes_on_the_results": {"notes": ["Within 1.5 eV of the Fermi level the density of states, per eV and atom and averaged over about 0.1 eV, is highest (1.42) at −1.15 eV. It stays above half of that from −1.68 to +0.03 eV, which reaches beyond those 1.5 eV. Within 1.5 eV of the Fermi level it is lowest (0.51) at +0.15 eV."]}, "run_times": {"this_property": ["Our DFT code, r²SCAN single point with density of states (22 atoms, 105 k-points, 520-point k-mesh for the density of states, spin-polarised): 87 s on 16 vCPUs (AMD EPYC)."]}}